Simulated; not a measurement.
{"formula": "C18H13F3INO2", "space_group": "P-1", "property": "electric field gradients and quadrupole couplings", "method": {"name": "r²SCAN+rVV10", "program": "dft", "known_error": "In our tests on 74 crystals, 83 quadrupole couplings of various elements lay typically 10% from the measured ones, and within 25% four times in five, though small ones can be far off."}, "notes": ["The gradients are for atoms at rest. Vzz is the tensor's principal value of largest size. A coupling is the size of eQVzz/h, for the isotope's tabulated quadrupole moment Q (Stone, IAEA, INDC(NDS)-0833, 2021). A site's number counts its element's sites in the structure's order.", "Spin–orbit coupling is left out, which can move the gradients at and beside I. In our tests it moved some heavy elements' by next to nothing, and Bi's in Bi₂Se₃ by over half.", "Our tests had no ²H, and no ¹⁴N in a molecule. Where water or a CH₃, NH₃ or NH₄ group turns, a measured coupling is an average, and can be far smaller.", "The remaining notes are on the crystal's structure and ground state.", "In a crystal of molecules, the gap in r²SCAN+rVV10 was typically 35 to 45% narrower than by G₀W₀ in our tests."], "caution": "Some of these results are doubtful; see the notes after them.", "structure": {"cell": {"a": 8.631, "b": 9.253, "c": 10.961, "alpha": 105.46, "beta": 99.26, "gamma": 106}, "sites": [["C", "2i", 0.0057, 0.2303, 0.1428], ["C", "2i", 0.0635, 0.3603, 0.1003], ["C", "2i", 0.0792, 0.2366, 0.2681], ["C", "2i", 0.1368, 0.3191, 0.7495], ["C", "2i", 0.1389, 0.2032, 0.6429], ["C", "2i", 0.1711, 0.0359, 0.9087], ["C", "2i", 0.1953, 0.4927, 0.1807], ["C", "2i", 0.2103, 0.3721, 0.3486], ["C", "2i", 0.2712, 0.5004, 0.3063], ["C", "2i", 0.2803, 0.4545, 0.8156], ["C", "2i", 0.2845, 0.2184, 0.5964], ["C", "2i", 0.3772, 0.0142, 0.2985], ["C", "2i", 0.3951, 0.7098, 0.9776], ["C", "2i", 0.4071, 0.1311, 0.4336], ["C", "2i", 0.4263, 0.4699, 0.7763], ["C", "2i", 0.4247, 0.6338, 0.3841], ["C", "2i", 0.4307, 0.3522, 0.6656], ["C", "2i", 0.439, 0.7437, 0.503], ["H", "2i", -0.0045, 0.6453, 0.9967], ["H", "2i", 0.0242, 0.3131, 0.7823], ["H", "2i", 0.0271, 0.1018, 0.5903], ["H", "2i", 0.04, 0.1366, 0.3029], ["H", "2i", 0.0652, 0.0735, 0.8808], ["H", "2i", 0.2319, 0.0163, 0.8285], ["H", "2i", 0.2422, 0.5909, 0.1455], ["H", "2i", 0.2585, 0.127, 0.996], ["H", "2i", 0.2679, 0.3766, 0.4454], ["H", "2i", 0.348, 0.7861, 0.0445], ["H", "2i", 0.4324, 0.7657, 0.906], ["H", "2i", 0.4643, 0.4263, 0.1744], ["H", "2i", 0.5008, 0.6897, 0.0319], ["O", "2i", 0.1196, 0.8964, 0.9447], ["O", "2i", 0.2601, 0.5641, 0.9149], ["N", "2i", 0.2768, 0.1106, 0.4829], ["I", "2i", 0.2295, 0.7217, 0.5822], ["F", "2i", 0.2242, 0.9058, 0.2578], ["F", "2i", 0.3924, 0.0893, 0.2085], ["F", "2i", 0.485, 0.9327, 0.2921]], "relaxed_in": "r²SCAN+rVV10", "starting_structure": "a measured one from the Crystallography Open Database"}, "values": {"sites": {"C1": {"Vzz_1e21_V_per_m2": -3.56, "asymmetry": 0.05}, "C2": {"Vzz_1e21_V_per_m2": 2.14, "asymmetry": 0.31}, "C3": {"Vzz_1e21_V_per_m2": 1.95, "asymmetry": 0.21}, "C4": {"Vzz_1e21_V_per_m2": 2.7, "asymmetry": 0.37}, "C5": {"Vzz_1e21_V_per_m2": 3.18, "asymmetry": 0.24}, "C6": {"Vzz_1e21_V_per_m2": 4.52, "asymmetry": 0.05}, "C7": {"Vzz_1e21_V_per_m2": 2.85, "asymmetry": 0.12}, "C8": {"Vzz_1e21_V_per_m2": 2.96, "asymmetry": 0.01}, "C9": {"Vzz_1e21_V_per_m2": 1.54, "asymmetry": 0.94}, "C10": {"Vzz_1e21_V_per_m2": -3.6, "asymmetry": 0.05}, "C11": {"Vzz_1e21_V_per_m2": -2.05, "asymmetry": 0.95}, "C12": {"Vzz_1e21_V_per_m2": -4.09, "asymmetry": 0.01}, "C13": {"Vzz_1e21_V_per_m2": 4.58, "asymmetry": 0.11}, "C14": {"Vzz_1e21_V_per_m2": 1.09, "asymmetry": 0.5}, "C15": {"Vzz_1e21_V_per_m2": 1.56, "asymmetry": 0.3}, "C16": {"Vzz_1e21_V_per_m2": 2.78, "asymmetry": 0.04}, "C17": {"Vzz_1e21_V_per_m2": 2.7, "asymmetry": 0.18}, "C18": {"Vzz_1e21_V_per_m2": -2.41, "asymmetry": 0.44}, "H1": {"Vzz_1e21_V_per_m2": 2.93, "asymmetry": 0.06, "isotope": "2H", "quadrupole_coupling_size_MHz": 0.203, "highest_NQR_line_MHz": 0.155}, "H2": {"Vzz_1e21_V_per_m2": 2.91, "asymmetry": 0.06, "isotope": "2H", "quadrupole_coupling_size_MHz": 0.201, "highest_NQR_line_MHz": 0.154}, "H3": {"Vzz_1e21_V_per_m2": 2.78, "asymmetry": 0.05, "isotope": "2H", "quadrupole_coupling_size_MHz": 0.192, "highest_NQR_line_MHz": 0.147}, "H4": {"Vzz_1e21_V_per_m2": 2.88, "asymmetry": 0.08, "isotope": "2H", "quadrupole_coupling_size_MHz": 0.199, "highest_NQR_line_MHz": 0.153}, "H5": {"Vzz_1e21_V_per_m2": 2.69, "asymmetry": 0.08, "isotope": "2H", "quadrupole_coupling_size_MHz": 0.186, "highest_NQR_line_MHz": 0.143}, "H6": {"Vzz_1e21_V_per_m2": 2.65, "asymmetry": 0.08, "isotope": "2H", "quadrupole_coupling_size_MHz": 0.183, "highest_NQR_line_MHz": 0.141}, "H7": {"Vzz_1e21_V_per_m2": 2.91, "asymmetry": 0.06, "isotope": "2H", "quadrupole_coupling_size_MHz": 0.201, "highest_NQR_line_MHz": 0.154}, "H8": {"Vzz_1e21_V_per_m2": 2.81, "asymmetry": 0.09, "isotope": "2H", "quadrupole_coupling_size_MHz": 0.194, "highest_NQR_line_MHz": 0.15}, "H9": {"Vzz_1e21_V_per_m2": 2.9, "asymmetry": 0.06, "isotope": "2H", "quadrupole_coupling_size_MHz": 0.2, "highest_NQR_line_MHz": 0.153}, "H10": {"Vzz_1e21_V_per_m2": 2.8, "asymmetry": 0.1, "isotope": "2H", "quadrupole_coupling_size_MHz": 0.193, "highest_NQR_line_MHz": 0.15}, "H11": {"Vzz_1e21_V_per_m2": 2.67, "asymmetry": 0.08, "isotope": "2H", "quadrupole_coupling_size_MHz": 0.185, "highest_NQR_line_MHz": 0.142}, "H12": {"Vzz_1e21_V_per_m2": 2.92, "asymmetry": 0.1, "isotope": "2H", "quadrupole_coupling_size_MHz": 0.202, "highest_NQR_line_MHz": 0.157}, "H13": {"Vzz_1e21_V_per_m2": 2.66, "asymmetry": 0.08, "isotope": "2H", "quadrupole_coupling_size_MHz": 0.184, "highest_NQR_line_MHz": 0.142}, "O1": {"Vzz_1e21_V_per_m2": 17.2, "asymmetry": 0.68, "isotope": "17O", "quadrupole_coupling_size_MHz": 10.6, "highest_NQR_line_MHz": 2.97}, "O2": {"Vzz_1e21_V_per_m2": 17.1, "asymmetry": 0.63, "isotope": "17O", "quadrupole_coupling_size_MHz": 10.6, "highest_NQR_line_MHz": 2.98}, "N": {"Vzz_1e21_V_per_m2": -9.6, "asymmetry": 0.26, "isotope": "14N", "quadrupole_coupling_size_MHz": 4.74, "highest_NQR_line_MHz": 3.87}, "I": {"Vzz_1e21_V_per_m2": 119, "asymmetry": 0.13, "Vzz_axis": "towards a neighbouring C", "isotope": "127I", "quadrupole_coupling_size_MHz": 1984, "highest_NQR_line_MHz": 593}, "F1": {"Vzz_1e21_V_per_m2": 27.6, "asymmetry": 0.05}, "F2": {"Vzz_1e21_V_per_m2": 27.3, "asymmetry": 0.03}, "F3": {"Vzz_1e21_V_per_m2": 27.3, "asymmetry": 0.03}}}, "ground_state": {"method": "r²SCAN+rVV10", "program": "dft", "energy_above_hull_meV_per_atom": 296, "magnetic_order": "none"}, "notes_on_the_results": {"notes": ["By Löwdin's projections, I's p orbital along the axis of Vzz holds 1.06 electrons, and the two across it 1.94 each on average. These counts move charge from anions to cations, so they compare only between sites with like neighbours, and to about 0.03 electron. In our tests such counts followed large changes of a gradient, but not always those of about 10%.", "Where the asymmetry is near 1, Vzz's sign and axis say little.", "The remaining notes are on the crystal's structure and ground state.", "Its volume ends 11% smaller and its cell's b ends 9% shorter than in the measured structure from which it began. The calculation leaves out thermal and zero-point expansion."]}, "run_times": {"this_property": ["r²SCAN+rVV10 single point with electric field gradients (76 atoms, 60 k-points): 24 s on 16 vCPUs (AMD EPYC).", "r²SCAN+rVV10 single point (76 atoms, 60 k-points): 42 s on 16 vCPUs (AMD EPYC).", "Together these used 18 vCPU-minutes."]}}